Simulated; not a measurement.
{"formula": "Y8Ge3Se4S", "space_group": "R-3m", "property": "electric field gradients and quadrupole couplings", "method": {"name": "r²SCAN", "program": "dft", "known_error": "In our tests on 74 crystals, 83 quadrupole couplings of various elements lay typically 10% from the measured ones, and within 25% four times in five, though small ones can be far off."}, "notes": ["The gradients are for atoms at rest. Vzz is the tensor's principal value of largest size. A coupling is the size of eQVzz/h, for the isotope's tabulated quadrupole moment Q (Stone, IAEA, INDC(NDS)-0833, 2021). A site's number counts its element's sites in the structure's order."], "caution": "Some of these results are doubtful; see the notes after them.", "values": {"sites": {"Y1": {"Vzz_1e21_V_per_m2": 0.73, "asymmetry": 0.0}, "Y2": {"Vzz_1e21_V_per_m2": 4.76, "asymmetry": 0.24}, "Ge": {"Vzz_1e21_V_per_m2": -0.75, "asymmetry": 0.57, "isotope": "73Ge", "quadrupole_coupling_size_MHz": 3.54, "highest_NQR_line_MHz": 0.574}, "Se1": {"Vzz_1e21_V_per_m2": -1.68, "asymmetry": 0.0}, "Se2": {"Vzz_1e21_V_per_m2": -2.77, "asymmetry": 0.8}, "S": {"Vzz_1e21_V_per_m2": 1.07, "asymmetry": 0.0, "Vzz_axis": "along c", "isotope": "33S", "quadrupole_coupling_size_MHz": 1.79, "highest_NQR_line_MHz": 0.896}}}, "structure": {"cell": {"a": 8.19, "c": 20.194}, "sites": [["Y", "6c", 0, 0, 0.2457], ["Y", "18h", 0.1649, 0.8351, 0.0884], ["Ge", "9d", 0.5, 0, 0.5], ["Se", "3a", 0, 0, 0], ["Se", "9e", 0.5, 0, 0], ["S", "3b", 0, 0, 0.5]], "relaxed_in": "r²SCAN", "starting_structure": "a calculated one from the Alexandria database"}, "ground_state": {"method": "r²SCAN", "program": "dft", "energy_above_hull_meV_per_atom": 4, "magnetic_order": "none"}, "notes_on_the_results": {"notes": ["By Löwdin's projections, S's p orbital along the axis of Vzz holds 1.60 electrons, and the two across it 1.59 each on average. These counts move charge from anions to cations, so they compare only between sites with like neighbours, and to about 0.03 electron. In our tests an imbalance of under 0.2 electron followed the gradient poorly.", "At Y1, Y2, Ge, Se1 and Se2, a coarser mesh of k-points may change the gradient by up to a quarter, or by 0.04 × 10²¹ V/m² where it is small.", "Where the asymmetry is near 1, Vzz's sign and axis say little."]}, "run_times": {"this_property": ["r²SCAN single point with electric field gradients, 2 runs (16 atoms): 11 s (6×6×6 k-mesh) and 17 s (8×8×8 k-mesh) on 16 vCPUs (AMD EPYC).", "r²SCAN single point (16 atoms, 8×8×8 k-mesh): 24 s on 16 vCPUs (AMD EPYC).", "Together these used 14 vCPU-minutes."]}}